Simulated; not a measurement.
{"formula": "Li3PrAs2", "space_group": "P-3m1", "property": "refractive index and optical absorption", "method": {"name": "r²SCAN by independent particles, moved to HSE06's gap, without excitons, local fields, phonons or spin–orbit coupling", "program": "our DFT code", "known_error": "We have no test with 4f electrons held in the core, and in our tests on 54 other crystals with direct gaps over 1.2 eV, it missed the refractive index measured below the gap by 3% on average."}, "notes": ["The 4f electrons of Pr are held in the core, so every transition from or to them is missing, and the real crystal can absorb light below these onsets.", "The onsets share the error of HSE06's gap. In our tests on six semiconductors with 4f electrons in the core, HSE06's gap was narrower than the measured one, mostly an edge of absorption, by 0.35 eV on average and by up to 0.6.", "The remaining notes are on the crystal's structure and ground state.", "Pr is calculated as trivalent, with its 4f electrons held in the core, so their moment and levels are left out. Its PAW file is pslibrary's, regenerated with an added f projector that was set by agreement with VASP."], "caution": "The crystal's structure or ground state is in some doubt; see the notes after the results.", "values": {"refractive_index_at_long_wavelengths": 3.39, "electronic_permittivity": 11.5, "refractive_index_at_589_nm": 3.73, "refractive_index_at_589_nm_by_polarisation": {"across c": 4.01, "along c": 3.16}, "birefringence_at_long_wavelengths": 0.027, "birefringence_at_589_nm": 0.85, "abbe_number": null, "onset_of_direct_absorption_at_1_per_μm_eV": 1.29, "onset_above_band_gap_eV": 0.8, "onset_of_direct_absorption_at_10_per_μm_eV": 1.55, "direct_absorption_at_589_nm_per_μm": 26, "efficiency_of_an_ideal_solar_cell_0.5_μm_thick_by_direct_absorption_percent": 7.3}, "structure": {"cell": {"a": 4.313, "c": 6.991}, "sites": [["Li", "1a", 0, 0, 0], ["Li", "2d", "1/3", "2/3", 0.1418], ["Pr", "1b", 0, 0, 0.5], ["As", "2d", "1/3", "2/3", 0.7598]], "relaxed_in": "r²SCAN", "starting_structure": "a calculated one, made by putting other elements into a structure from the Materials Project or the Crystallography Open Database and relaxing it with the learned potential PET-OMat"}, "ground_state": {"method": "r²SCAN", "program": "our DFT code", "energy_above_hull_meV_per_atom": 0, "magnetic_order_without_4f_moments": "none"}, "notes_on_the_results": {"notes": ["Every transition is moved up by 0.23 eV, which makes the least direct gap 1.29 eV, as in HSE06. The band gap in HSE06 is 0.49 eV, and without phonons nothing is absorbed between the two.", "The transition across r²SCAN's least direct gap, at L, is allowed: its Kane energy 2|p|²/m is 1.82 eV, as a mean over polarisations (0.97 across c and 3.5 along c).", "The polarisations' onsets lie close together: their spread, from where one reaches 1 per μm to where all do, is 0.02 eV.", "Up to 8 eV, the mean ε₂, smoothed by 0.1 eV, has peaks of 12 at 2.6 eV and 11 at 4.8 eV.", "Light of 589 nm lies above the direct gap, so the index there is the real part of a complex one, which we haven't tested and which can change fast with the wavelength. The mean index doesn't rise from 656 nm to 486, where it is 4.09 and 3.53, so it has no Abbe number.", "Sunlight (AM1.5G) offers 66.8 mA/cm² above the band gap of 0.49 eV, of which a film 500 nm thick on a mirror, with no reflection at its front, absorbs 35.7 by direct transitions. With only the radiative loss of a perfect absorber with that gap, a film's efficiency would be 7.3%. With so indirect a gap a real film also absorbs with a phonon's help, as silicon does, and could be far more efficient.", "The remaining notes are on the crystal's structure and ground state.", "In r²SCAN, a gap as narrow as this crystal's is often half the real one, or less."]}, "run_times": {"this_property": ["Our DFT code, HSE06 single point with band energies (6 atoms, 196 k-points, bands at 3 k-points): 68 s on 16 vCPUs (Intel Xeon).", "Our DFT code, r²SCAN single point with independent-particle optics (6 atoms, 320 k-points, 53 bands, k·p interpolation between the k-points): 50 s on 4 vCPUs (Intel Xeon).", "Our DFT code, r²SCAN single point with independent-particle optics (6 atoms, 320 k-points, 1 k-point for the optics, 14 empty bands): 13 s on 4 vCPUs (Intel Xeon).", "Together these used 22 vCPU-minutes."]}}